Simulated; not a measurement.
{"formula": "LiZnPO4", "space_group": "Pna2_1", "property": "dielectric response", "method": {"name": "r²SCAN perturbation theory, at 0 K", "program": "dft", "known_error": "In our tests against measurements, in r²SCAN, electronic permittivities of main-group and closed-shell compounds were typically 4% too high (65 crystals), and static ones under 20 were 4% off (85, mostly measured at room temperature)."}, "notes": ["The indices and the reflectance, at normal incidence, hold well below the gap and above the vibrations, and the polarisability is by Clausius and Mossotti's relation. A single permittivity is a mean over directions, and the single index and the reflectance follow from the mean electronic permittivity. The principal indices are listed lowest first, and the birefringence is their spread.", "Tensors have x along a and y in the plane of a and b, and a Born tensor is that of the atom at its site's listed position, with a row for each direction of the field. An element's sites are numbered in the structure's order.", "The listed frequencies are harmonic, at Γ and transverse, with each degenerate set given once. Stability away from Γ wasn't calculated.", "The static permittivity is for a cell that keeps its shape, so it leaves out any part from a piezoelectric strain.", "The remaining notes are on the crystal's structure and ground state.", "The gap in r²SCAN is typically 20 to 30% too narrow, by our tests."], "structure": {"cell": {"a": 10.007, "b": 4.96, "c": 6.652}, "sites": [["Li", "4a", 0.1546, 0.1848, 0], ["Zn", "4a", 0.1551, 0.1851, 0.5004], ["P", "4a", 0.0935, 0.6833, 0.7502], ["O", "4a", 0.0559, 0.2433, 0.2519], ["O", "4a", 0.1143, 0.3749, 0.7492], ["O", "4a", 0.1594, 0.7988, 0.5588], ["O", "4a", 0.1603, 0.8003, 0.94]], "relaxed_in": "r²SCAN", "starting_structure": "a calculated one from the Materials Project"}, "values": {"static_permittivity": 5.51, "electronic_permittivity": 2.59, "ionic_permittivity": 2.93, "refractive_index": 1.61, "principal_refractive_indices": [1.601, 1.611, 1.613], "birefringence": 0.011, "reflectance_below_the_gap": 0.054, "electronic_polarisability_Å3_per_formula_unit": 6.82, "static_permittivity_tensor": [[6.02, 0, 0], [0, 5.53, 0], [0, 0, 4.99]], "electronic_permittivity_tensor": [[2.59, 0, 0], [0, 2.6, 0], [0, 0, 2.56]], "born_charges_e": [{"site": "Li", "mean": 1.06, "tensor": [[1.05, 0.01, -0.05], [0.01, 1.07, -0.03], [0.03, 0.05, 1.08]]}, {"site": "Zn", "mean": 2.11, "tensor": [[2.11, 0.06, 0.15], [-0.09, 2.14, 0.13], [-0.14, -0.18, 2.08]]}, {"site": "P", "mean": 3.3, "tensor": [[3.39, -0.04, 0.36], [0.06, 3.34, -0.41], [-0.37, 0.41, 3.16]]}, {"site": "O1", "mean": -1.62, "tensor": [[-2.38, 0.29, -0.15], [0.26, -1.05, 0], [-0.34, 0.14, -1.43]]}, {"site": "O2", "mean": -1.62, "tensor": [[-1.03, 0.2, 0], [0.19, -2.38, -0.14], [0.12, -0.34, -1.45]]}, {"site": "O3", "mean": -1.62, "tensor": [[-1.35, -0.12, 0.27], [-0.21, -1.77, 0.59], [0.49, 0.46, -1.72]]}, {"site": "O4", "mean": -1.62, "tensor": [[-1.78, -0.08, -0.6], [-0.1, -1.36, -0.23], [-0.53, -0.37, -1.71]]}], "infrared_active_frequencies_cm-1": [73, 87, 93, 106, 122, 126, 139, 159, 166, 172, 173, 184, 204, 205, 221, 267, 267, 276, 302, 322, 323, 357, 368, 368, 375, 379, 386, 401, 405, 408, 428, 430, 432, 437, 449, 461, 525, 531, 531, 557, 562, 563, 605, 606, 610, 626, 649, 650, 957, 957, 959, 1005, 1012, 1021, 1027, 1028, 1035, 1045, 1090, 1147], "permittivity_that_each_adds": [0.0, 0.0, 0.08, 0.0, 0.01, 0.0, 0.01, 0.0, 0.1, 0.25, 0.0, 0.12, 0.21, 0.0, 0.26, 0.0, 0.08, 0.08, 0.0, 0.07, 0.04, 0.0, 0.0, 0.1, 0.02, 0.06, 0.0, 0.19, 0.0, 0.06, 0.01, 0.21, 0.02, 0.21, 0.01, 0.0, 0.03, 0.0, 0.01, 0.0, 0.0, 0.0, 0.04, 0.06, 0.02, 0.1, 0.0, 0.0, 0.0, 0.0, 0.0, 0.0, 0.16, 0.13, 0.0, 0.03, 0.01, 0.11, 0.01, 0.0], "other_optical_frequencies_cm-1": [91, 115, 143, 148, 166, 201, 273, 305, 355, 399, 409, 433, 450, 543, 565, 623, 637, 959, 1025, 1045, 1075], "highest_polar_longitudinal_frequency_cm-1": 1152}, "ground_state": {"method": "r²SCAN", "program": "dft", "energy_above_hull_meV_per_atom": 0, "magnetic_order": "none"}, "notes_on_the_results": {"notes": ["Of the 2.93 that the ions add to the mean permittivity, 0.26 comes from the vibration at 221 cm⁻¹ (kinetic energy 46% O, 35% Zn and 17% P) and 0.25 from that at 172 cm⁻¹ (67% O and 26% Zn). The polar vibrations' mean frequency, weighted by what each adds and taken over inverse squares, is 281 cm⁻¹. That leaves out those under 139 cm⁻¹, which together add only 0.09.", "The lowest optical vibration's kinetic energy is 50% Zn, 34% O and 13% P, and the highest one's 57% O and 43% P."]}, "run_times": {"this_property": ["r²SCAN DFPT Γ-point phonons, permittivity and Born charges with their ground state (28 atoms, 36 k-points, further k-points of its own for the field's response): 1.9 min on 16 vCPUs (Intel Xeon)."]}}